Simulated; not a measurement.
{"formula": "La2SbO2", "space_group": "I4/mmm", "property": "relaxed structure and formation energy", "method": {"name": "r²SCAN", "program": "dft", "known_error": "On oxides and halides in our tests, it missed measured formation enthalpies by 0.07 eV per atom and volumes by 1% on average. Its competing phases and elements may have used one too. Put on one zero, their energies agreed within 0.13 meV per atom in nine of ten, but about one magnetic run in fifty ended in another state."}, "notes": ["A learned potential took the relaxation's first steps, and DFT finished it. No distortion of lower symmetry was looked for, except any that an order of spins or orbitals brings, so the crystal may be unstable against one.", "The values with spin–orbit coupling rest on a further run, with no atom moved. All the others leave it out.", "The hull is built from a list of measured and predicted phases of these elements, in the same method. Most of those were relaxed by a learned potential and then loosely by DFT, which in a few left the potential's cell as it was.", "The states at the Fermi level are averaged over about 0.1 eV.", "The formation energy is relative to double hcp La, rhombohedral Sb and O₂ molecules."], "structure": {"cell": {"a": 4.053, "c": 14.049}, "sites": [["La", "4e", 0, 0, 0.3373], ["Sb", "2a", 0, 0, 0], ["O", "4d", 0, 0.5, 0.25]], "relaxed_in": "r²SCAN", "before_relaxation": {"source": "a calculated one, made by putting other elements into a structure from the Materials Project or the Crystallography Open Database and relaxing it with the learned potential PET-OMat", "space_group": "I4/mmm", "cell": {"a": 4.057, "c": 14.109}, "sites": [["La", "4e", 0, 0, 0.3372], ["Sb", "2a", 0, 0, 0], ["O", "4d", 0, 0.5, 0.25]]}}, "values": {"formation_energy_eV_per_atom": -2.954, "energy_above_hull_meV_per_atom": 17, "cohesive_energy_eV_per_atom": 6.17, "band_gap_eV": 0.0, "states_at_fermi_level_per_eV_per_atom": 0.17, "unenhanced_sommerfeld_coefficient_mJ_per_K2_per_mol_of_atoms": 0.4, "density_g_per_cm3": 6.21, "volume_Å3_per_atom": 23.08, "magnetic_order": "none", "formation_energy_with_spin_orbit_eV_per_atom": -2.959, "band_gap_with_spin_orbit_eV": 0.0, "states_at_fermi_level_with_spin_orbit_per_eV_per_atom": 0.17, "dimensions_of_bonding": 3, "is_polar": false, "nearest_neighbours_Å": {"La–O": 2.37, "La–Sb": 3.67}, "neighbours": {"La": "4 O at 2.37 Å, 4 Sb at 3.67 Å and 4 La at 3.77 Å", "Sb": "8 La at 3.67 Å", "O": "4 La at 2.37 Å"}, "lowest_mixture_of_other_formulas": [{"formula": "La3SbO3", "space_group": "C2/m", "share_of_atoms": 0.7, "formation_energy_eV_per_atom": -3.088, "structure_is_from": "the Materials Project"}, {"formula": "LaSbO", "space_group": "C2/m", "share_of_atoms": 0.3, "formation_energy_eV_per_atom": -2.467, "structure_is_from": "Alexandria"}], "energy_above_that_mixture_meV_per_atom": -53}, "measured": ["Measured on La2O2Sb (anti-ThCr2Si2 type tetragonal, I4/mmm): band gap 0.17 eV (film, optical absorption)."], "notes_on_the_results": {"notes": ["Through its 4 O, La shares edges with 4 La, and corners with 4 La (La–O–La 118°). That count leaves out Sb.", "The crystal lies 17 meV per atom above another structure of this formula, one from our own calculations in space group Cmce. That structure has a formation energy of −2.971 eV per atom and 23.6 Å³ per atom, and is listed with 20 atoms in its primitive cell. On its own mesh of k-points, that structure's gap is 0.9 eV in r²SCAN (a full calculation, which looks between those k-points, may find it up to 1 eV narrower, or closed).", "The relaxed crystal is itself among the listed phases, one built by analogy with a form of Pr₂SbO₂.", "No lower state came from starting with parallel spins. The first, coarse run had moments, which died in the relaxation."]}, "run_times": {"relaxation_and_ground_state": ["r²SCAN single point, 5 runs (5 atoms): from 7 s (288 k-points, light settings) to 12 s (800 k-points) on 4 vCPUs (AMD EPYC), summing to 42 s.", "r²SCAN relaxation, 2 runs (5 atoms, 400 k-points, spin-polarised, 6 steps): 12 to 14 s each on 16 vCPUs (AMD EPYC).", "r²SCAN single point with band energies (5 atoms, 400 k-points, bands at 172 k-points): 12 s on 4 vCPUs (AMD EPYC).", "r²SCAN single point with density of states (5 atoms, 147 k-points, 1,176-point k-mesh for the density of states): 5 s on 4 vCPUs (AMD EPYC).", "r²SCAN+SOC single point with density of states (5 atoms, 147 k-points, 1,176-point k-mesh for the density of states): 12 s on 16 vCPUs (AMD EPYC).", "Together these used 14 vCPU-minutes."]}}